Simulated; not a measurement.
{"formula": "ZnGa2GeN4", "space_group": "I-42m", "property": "surface energy and band edges", "of": {"face": "(1 1 2)", "terminations": ["N, with ZnGa2Ge at 1.86 Å beneath it as cut", "2 N (out of 3 N), with N at 0.09 Å beneath it as cut"]}, "method": {"name": "r²SCAN on a slab", "program": "dft"}, "notes": ["The cut isn't flat, but goes round some atoms.", "The cut breaks 11.4 Ga–N (1.95 Å) and 5.7 Zn–N (2.03 Å) bonds per nm², for the two new faces together.", "The slab's two sides differ, so its energy and stress are their means, and any pair of numbers is in the order of the terminations.", "The slab is bare and stoichiometric. A learned potential (PET-OMat) chose its cut.", "The remaining notes are on the crystal's structure and ground state.", "The gap in r²SCAN is typically 20 to 30% too narrow, by our tests."], "caution": "Some of these results are doubtful; see the notes after them.", "values": {"mean_surface_energy_J_per_m2": null, "ionisation_energy_eV": null, "electron_affinity_eV": null}, "structure": {"cell": {"a": 4.524, "c": 8.867}, "sites": [["Zn", "2a", 0, 0, 0], ["Ga", "4d", 0, 0.5, 0.25], ["Ge", "2b", 0, 0, 0.5], ["N", "8i", 0.234, 0.234, 0.3748]], "relaxed_in": "r²SCAN", "starting_structure": "a calculated one from the Alexandria database", "slab": {"atoms": 48, "thickness_A": 15.6, "surface_cell": {"a": 5.47, "b": 6.4, "gamma": 90.0}}}, "ground_state": {"method": "r²SCAN", "program": "dft", "energy_above_hull_meV_per_atom": 6, "magnetic_order": "none"}, "notes_on_the_results": {"notes": ["As cut, the slab has an electric field inside, from a polar cut or from charge that passes between its sides, and it wasn't relaxed. Another termination of this face needn't have one. Such a field tilts a slab's levels, and makes its energy depend on its thickness. So its figures are unreliable, and none is given as a value."], "on_the_method": {"known_error": "None applies, since it gives no value."}}, "run_times": {"this_property": ["The learned potential PET-OMat, first guess at the structure, which DFT may not use (8 atoms): 9 s on 4 vCPUs (Intel Xeon).", "The learned potential PET-OMat, screening and relaxations of candidate slabs, 4 runs (at most 128 atoms): from 64 s (1 face) to 4.0 min (13 faces) on 16 vCPUs, summing to 7.5 min.", "r²SCAN single point, 22 runs: from 13 s (48 atoms, 6 k-points, cell with vacuum) to 7.6 min (80 atoms, 70 k-points, cell with vacuum) on 16 vCPUs (AMD EPYC), summing to 33 min.", "r²SCAN single point, 11 runs: from 9 s (8 atoms, 128 k-points) to 2.2 min (8 atoms, 2,250 k-points) on 4 vCPUs (AMD EPYC), summing to 7.4 min.", "r²SCAN relaxation in a fixed cell, 6 runs (cell with vacuum): from 15 s (32 atoms, 9 k-points, 5 steps) to 95 s (80 atoms, 15 k-points, 5 steps) on 16 vCPUs, summing to 4.4 min.", "r²SCAN single point with band energies, 3 runs (cell with vacuum): from 42 s (48 atoms, 16 k-points, bands at 24 k-points) to 2.7 min (80 atoms, 24 k-points, bands at 29 k-points) on 16 vCPUs (AMD EPYC), summing to 5.5 min.", "r²SCAN single point with band energies, 2 runs (8 atoms, bands at 1 k-point): 6 s (75 k-points) and 8 s (5×5×5 k-mesh) on 4 vCPUs (AMD EPYC).", "HSE06 single point (8 atoms, 5×5×5 k-mesh): 8 s on 16 vCPUs (AMD EPYC).", "HSE06 single point, 3 runs (cell with vacuum): from 3.4 min (32 atoms, 9 k-points) to 24 min (48 atoms, 8 k-points) on 16 vCPUs (AMD EPYC), summing to 43 min.", "Together these used 25 vCPU-hours.", "These runs were for 7 cuts of its faces together."]}}